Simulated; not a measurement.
{"formula": "CsNaAg2Se2", "space_group": "P-3m1", "property": "band gap", "method": {"name": "HSE06, without phonons or spin–orbit coupling, but for the values that name the coupling", "program": "dft", "known_error": "In our tests on 80 compounds of Cu or Ag, HSE06 missed the measured gap by 0.35 eV on average, and was usually too narrow."}, "structure": {"cell": {"a": 4.563, "c": 8.678}, "sites": [["Cs", "1a", 0, 0, 0], ["Na", "1b", 0, 0, 0.5], ["Ag", "2d", "1/3", "2/3", 0.3252], ["Se", "2d", "1/3", "2/3", 0.7038]], "relaxed_in": "r²SCAN+rVV10", "starting_structure": "a calculated one from the Alexandria database"}, "values": {"band_gap_eV": 1.15, "gap_type": "direct", "valence_top_at": "Γ", "conduction_bottom_at": "Γ", "least_direct_gap_eV": 1.15, "band_gap_with_spin_orbit_eV": 1.12}, "ground_state": {"method": "r²SCAN+rVV10", "program": "dft", "energy_above_hull_meV_per_atom": 22, "band_gap_eV": 0.65, "magnetic_order": "none"}, "notes_on_the_results": {"notes": ["The gap with spin–orbit coupling is HSE06's, less the 0.03 eV that the coupling takes from the gap in r²SCAN on this structure."]}, "run_times": {"this_property": ["HSE06 single point with band energies (6 atoms, 108 k-points, bands at 1 k-point): 22 s on 16 vCPUs (Intel Xeon).", "HSE06 single point (6 atoms, 108 k-points): 14 s on 16 vCPUs (Intel Xeon).", "r²SCAN single point, 2 runs (6 atoms): 8 s (75 k-points) and 9 s (288 k-points) on 4 vCPUs (Intel Xeon).", "r²SCAN single point with band energies, 2 runs (6 atoms, 196 k-points): 9 s (bands at 3 k-points) and 15 s (bands at 112 k-points) on 4 vCPUs (Intel Xeon).", "r²SCAN+SOC single point with band energies (6 atoms, 108 k-points, with a search for the band edges over many further k-points): 4 s on 16 vCPUs (AMD EPYC).", "Together these used 13 vCPU-minutes.", "Of these, the runs added for a study of the band edges with spin–orbit coupling (methods run: r²SCAN, r²SCAN+SOC) used 3.8 vCPU-minutes.", "A calculation may also rest on runs that weren't added for it."]}}